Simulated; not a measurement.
{"formula": "Na6LiCd", "space_group": "C2/m", "property": "core-level shift in X-ray photoemission", "of": {"line": "Na 1s", "reference": "sodium, in space group 229"}, "method": {"name": "r²SCAN without spin–orbit coupling, with a core electron lifted to the Fermi level on one atom in a supercell of 48 atoms, and the valence electrons relaxed (ΔSCF). Our own script subtracts the reference crystal's result", "program": "VASP 6.6.1", "known_error": "In our tests on 43 lines of metals it missed the measured shifts by 0.3 eV on average, and Pd's and Pt's in intermetallics were about 0.6 too high."}, "notes": ["The sites of Na are numbered as the structure lists them, and a value without a site is the mean over its atoms.", "A positive shift is a higher binding energy than the reference's. The initial-state part is from the level's depth in the ground state, and the screening part is positive where the hole is screened less well than in the reference. Satellites, vibrations and surfaces are left out.", "The level's depth is from the crystal's own cell, and the screening part from two runs of the supercell with the same settings, with the hole and without. There the hole's atom is a species of its own, and the others may have softer PAW files.", "The reference was calculated at its measured structure."], "values": {"binding_energy_from_the_fermi_level_eV": 1071.52, "binding_energy_shift_eV": -0.28, "initial_state_part_eV": -0.23, "screening_part_eV": -0.05, "binding_energy_from_the_fermi_level_by_site_eV": {"Na1": 1071.47, "Na2": 1071.64, "Na3": 1071.46}, "binding_energy_shift_by_site_eV": {"Na1": -0.33, "Na2": -0.16, "Na3": -0.34}, "initial_state_part_by_site_eV": {"Na1": -0.33, "Na2": -0.03, "Na3": -0.32}, "screening_part_by_site_eV": {"Na1": 0.0, "Na2": -0.13, "Na3": -0.02}, "counted_from": "the Fermi level", "reference_counted_from": "the Fermi level"}, "structure": {"cell": {"a": 20.496, "b": 5.06, "c": 5.056, "beta": 104.1}, "sites": [["Na", "4i", 0.1071, 0, 0.6065], ["Na", "4i", 0.2504, 0, 0.2503], ["Na", "4i", 0.3928, 0, 0.8936], ["Li", "2a", 0, 0, 0], ["Cd", "2d", 0, 0.5, 0.5]], "relaxed_in": "r²SCAN", "starting_structure": "a calculated one from the Alexandria database"}, "ground_state": {"method": "r²SCAN", "program": "our DFT code", "energy_above_hull_meV_per_atom": 61, "magnetic_order": "none"}, "notes_on_the_results": {"notes": ["The remaining notes are on the crystal's structure and ground state.", "The crystal's structure is within 0.1 Å of space group I4/mmm."]}, "run_times": {"this_property": ["VASP, r²SCAN ground state with its core levels, 2 runs: 8 s (1 atom, 18×18×18 k-mesh) and 1.7 min (8 atoms, 360 k-points) on 16 vCPUs (AMD EPYC).", "VASP, r²SCAN ΔSCF core-level binding energy from a ground state and a core-hole run, 4 runs: from 1.8 min (27 atoms, 3×3×3 k-mesh) to 3.7 min (48 atoms, 18 k-points) on 16 vCPUs (AMD EPYC), summing to 11 min.", "Together these used 3.5 vCPU-hours.", "Its runs, timed or not, include those on its reference."]}}